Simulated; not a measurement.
{"formula": "Ca7H12Cl2", "space_group": "P-6", "property": "orbital make-up of the electronic states", "method": {"name": "r²SCAN, with Löwdin's projections of the states", "program": "our DFT code", "known_error": "In our tests on 61 crystals, our DFT code and VASP agreed within 0.05 eV on a centre and 1 point on a share nine times in ten, but another choice of orbitals often changes a share by 10 to 60% of itself, and typically moves a centre by 0.1 eV, or by 0.3 for an early metal's d and 0.7 for a metal's p."}, "notes": ["Our DFT code projects the states on free atoms' orbitals, made orthogonal by Löwdin's method, and our own script averages over energy, so counts and shares are approximate.", "A shell's centre is the mean energy of the middle 80% of its filled states, over all its element's atoms, and its marks are the means around their 10% and 90% points. Its count includes its share of the bonds, so a formally empty shell has one too.", "Energies are from the valence-band top, and states are counted down to −12 eV, or −17 for Cl 3p. A shell may have gaps between its marks, so its centre is a mean and needn't be a level. Weight in a distant band can pull a mark far out, and the centre too.", "The shares of the highest filled and the lowest empty state are means over any states that are degenerate with them. Those within 0.3 eV can differ, since a flatter band nearby can outweigh that state.", "The rest of the states lies in shells that aren't named, such as most elements' outer s, or in no orbital, as between the atoms. Most metals' empty p shells aren't projected on, so their neighbours' counts and shares take in part of that weight.", "The empty d shell of Ca is projected on for the shares, and not for the counts.", "The d shell of Ca is wide enough to take in part of the neighbours' states, so its weight in the filled states can be too high.", "The remaining notes are on the crystal's structure and ground state.", "The gap in r²SCAN is typically 20 to 30% too narrow, by our tests."], "values": {"filled_shells": {"H 1s": {"electrons_per_atom": 1.6, "centre_eV": -1.26, "lower_mark_eV": -3.0, "upper_mark_eV": -0.3}, "Cl 3p": {"electrons_per_atom": 5.8, "centre_eV": -3.54, "lower_mark_eV": -4.4, "upper_mark_eV": -2.0}}, "shares_within_0.3_eV_of_the_valence_band_top_percent": {"H 1s": 65, "Ca 3d": 30, "Cl 3p": 3, "the rest": 1}, "shares_within_0.3_eV_of_the_conduction_band_bottom_percent": {"Ca 3d": 83, "H 1s": 2, "Cl 3p": 1, "the rest": 14}, "shares_of_the_highest_filled_state_percent": {"H 1s": 65, "Ca 3d": 31, "Cl 3p": 2, "the rest": 2}, "shares_of_the_lowest_empty_state_percent": {"Ca 3d": 75, "H 1s": 2, "the rest": 23}}, "structure": {"cell": {"a": 9.296, "c": 3.664}, "sites": [["Ca", "1a", 0, 0, 0], ["Ca", "3j", 0.4112, 0.1054, 0], ["Ca", "3k", 0.1149, 0.7181, 0.5], ["H", "3j", 0.1174, 0.2752, 0], ["H", "3j", 0.4232, 0.3647, 0], ["H", "3k", 0.0476, 0.4386, 0.5], ["H", "3k", 0.2152, 0.1144, 0.5], ["Cl", "1c", "1/3", "2/3", 0], ["Cl", "1f", "2/3", "1/3", 0.5]], "relaxed_in": "r²SCAN", "starting_structure": "a calculated one from the Materials Project"}, "ground_state": {"method": "r²SCAN", "program": "our DFT code", "energy_above_hull_meV_per_atom": 0, "magnetic_order": "none"}, "run_times": {"this_property": ["Our DFT code, r²SCAN single point with density of states, 2 runs (21 atoms, 63 k-points, 735-point k-mesh for the density of states): 20 to 21 s each on 16 vCPUs (AMD EPYC).", "Of these, the runs added for the analysis of the shells (methods run: r²SCAN) used 5.3 vCPU-minutes.", "Of these, the runs added for the analysis of the band edges (methods run: r²SCAN) used 5.6 vCPU-minutes.", "A calculation may also rest on runs that weren't added for it."]}}